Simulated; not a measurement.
{"series": "Exchange of hydroxide, oxide or water for H₄SiO₄, to give W(VI) with n × silicate, at a net charge of −1", "what_changes": "the number of ligands, n", "about": "These values are gathered from the members' own records, and the series may have further members that aren't given here. A pair of members is compared in the methods that have both. The methods disagree on it if two put it in opposite orders, each by more than any stated margin, and it's otherwise too close to tell if one is within that margin. Signs are counted likewise. A percentage is null where the mean size is within the margin. Agreement between methods doesn't show that they're right.", "quantities": [{"quantity": "log₁₀ K of exchange, with 12 outer waters", "methods_and_checks": ["Single points in def2-TZVPD and SMD water, with any CCSD(T) in a local approximation (DLPNO) and near its basis limit, on B3LYP-D4's structures and vibrations of the lowest forms that a learned potential proposed, at 25 °C. Any CCSD(T) has ωB97M-V's outer waters. All methods share their arrangements, which scatter by about 6 kJ/mol a solute, so small differences between members may be chance. We found too few measured constants of this sort to check it. As a rough guide, this is the check of our binding constants. Against 553 binding constants that were measured, or follow from measured constants, ωB97M-V's values with 12 outer waters were 2.5 powers of ten off on average (50% of their mean size), with a mean error of +1.8.", {"for": ["n = 1"], "about": "The local approximation can err more for a metal's oxo ions than for other species. On seven such reactions it was within 0.04 eV of canonical CCSD(T) for four, and off by 1.0, 2.2 and 2.3 powers of ten for the rest, the last being for HMnO₄'s pKa with no outer waters, which it puts at −2.0 against the canonical −4.3 (about 50% off)."}], "members": [{"member": "n = 1", "note": "[WO₃(OH)]⁻ + H₄SiO₄ ⇌ [WO₃(H₃SiO₄)]⁻ + H₂O.", "ωB97M-V": 2.2, "PBE0-D3(BJ)": 2.5, "r²SCAN-D4": 1.5, "CCSD(T)": 2.8}, {"member": "n = 2", "note": "[WO₃(H₃SiO₄)]⁻ + H₄SiO₄ + H₂O ⇌ [WO₂(H₃SiO₄)₂(OH)(H₂O)]⁻.", "ωB97M-V": -0.5, "PBE0-D3(BJ)": -5.2, "r²SCAN-D4": -3.0}], "agreement": {"margin": 0.5, "all methods": {"on_each_member's_sign": {"agree": 1, "disagree": 0, "too_close_to_tell": 1}, "on_each_pair's_order": {"agree": 1, "disagree": 0}}, "PBE0-D3(BJ) against ωB97M-V": {"on_each_member's_sign": {"agree": 1, "disagree": 0, "too_close_to_tell": 1}, "on_each_pair's_order": {"agree": 1, "disagree": 0}, "mean_difference": -2.2, "mean_absolute_difference_as_percent_of_the_mean_size": 185.2, "mean_absolute_difference_in_changes_between_members_as_percent_of_their_mean_size": 185.2}, "r²SCAN-D4 against ωB97M-V": {"on_each_member's_sign": {"agree": 1, "disagree": 0, "too_close_to_tell": 1}, "on_each_pair's_order": {"agree": 1, "disagree": 0}, "mean_difference": -1.6, "mean_absolute_difference_as_percent_of_the_mean_size": 118.5, "mean_absolute_difference_in_changes_between_members_as_percent_of_their_mean_size": 66.7}}}, {"quantity": "log₁₀ K of exchange, with no outer waters", "methods_and_checks": ["Single points in def2-TZVPD and SMD water, with any CCSD(T) in a local approximation (DLPNO) and near its basis limit, on B3LYP-D4's structures and vibrations of the lowest forms that a learned potential proposed, at 25 °C. Each species' form was chosen by ωB97M-V, allowing for outer waters, and so needn't be its lowest without them, or in another method. We found too few measured constants of this sort to check it. As a rough guide, this is the check of our binding constants. Against 553 binding constants that were measured, or follow from measured constants, ωB97M-V's values with no outer waters were 9.3 powers of ten off on average (185% of their mean size), with a mean error of +9.3.", "The local approximation can err more for a metal's oxo ions than for other species. On seven such reactions it was within 0.04 eV of canonical CCSD(T) for four, and off by 1.0, 2.2 and 2.3 powers of ten for the rest, the last being for HMnO₄'s pKa with no outer waters, which it puts at −2.0 against the canonical −4.3 (about 50% off)."], "members": [{"member": "n = 1", "note": "[WO₃(OH)]⁻ + H₄SiO₄ ⇌ [WO₃(H₃SiO₄)]⁻ + H₂O.", "ωB97M-V": 0.8, "PBE0-D3(BJ)": 1.0, "r²SCAN-D4": 0.6, "LC-ωPBE-D3(BJ)": 1.3, "CCSD(T)": 1.4}, {"member": "n = 2", "note": "[WO₃(H₃SiO₄)]⁻ + H₄SiO₄ ⇌ [WO₂(H₃SiO₄)₂(OH)]⁻.", "ωB97M-V": -0.2, "PBE0-D3(BJ)": -0.8, "r²SCAN-D4": 0.3, "LC-ωPBE-D3(BJ)": 0.0}]}, {"quantity": "the product's shortest bond from the centre to that ligand, in Å", "methods_and_checks": ["B3LYP-D4 in C-PCM water, with no outer waters. Each species' form was chosen by ωB97M-V, allowing for outer waters, and so needn't be its lowest without them, or in another method."], "members": [{"member": "n = 1", "note": "In [WO₃(H₃SiO₄)]⁻.", "B3LYP-D4": 1.906}, {"member": "n = 2", "note": "In [WO₂(H₃SiO₄)₂(OH)]⁻.", "B3LYP-D4": 1.985}]}]}